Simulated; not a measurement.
{"formula": "ScPd6Au5", "space_group": "Immm", "property": "orbital make-up of the electronic states", "method": {"name": "r²SCAN, with Löwdin's projections of the states", "program": "our DFT code", "known_error": "In our tests on 61 crystals, our DFT code and VASP agreed within 0.05 eV on a centre and 1 point on a share nine times in ten, but another choice of orbitals often changes a share by 10 to 60% of itself, and typically moves a centre by 0.1 eV, or by 0.3 for an early metal's d and 0.7 for a metal's p."}, "notes": ["Our DFT code projects the states on free atoms' orbitals, made orthogonal by Löwdin's method, and our own script averages over energy, so counts and shares are approximate.", "A shell's centre is the mean energy of the middle 80% of its filled states, over all its element's atoms, and its marks are the means around their 10% and 90% points. Its count includes its share of the bonds, so a formally empty shell has one too.", "Energies are from the Fermi level, and states are counted down to −12 eV, or −17 for Sc 3d. A shell may have gaps between its marks, so its centre is a mean and needn't be a level. Weight in a distant band can pull a mark far out, and the centre too.", "Densities of states are of both spins, and are converged to about 5%, except beside narrow peaks and in dips. Those at the Fermi level are averaged over about 0.1 eV, so beside a steep edge they take in its tail.", "The rest of the states lies in shells that aren't named, such as most elements' outer s, or in no orbital, as between the atoms. Most metals' empty p shells aren't projected on, so their neighbours' counts and shares take in part of that weight.", "The d shell of Sc is wide enough to take in part of the neighbours' states, so its weight in the filled states and at the Fermi level can be too high.", "These states are calculated without spin–orbit coupling, which would split Au 5d."], "values": {"filled_shells": {"Sc 3d": {"electrons_per_atom": 1.7, "centre_eV": -2.82, "lower_mark_eV": -5.3, "upper_mark_eV": -0.8}, "Pd 4d": {"electrons_per_atom": 9.4, "centre_eV": -2.31, "lower_mark_eV": -4.9, "upper_mark_eV": -0.8}, "Au 5d": {"electrons_per_atom": 9.7, "centre_eV": -4.12, "lower_mark_eV": -5.6, "upper_mark_eV": -1.5}}, "states_at_the_fermi_level_per_eV_per_atom": 0.27, "mean_states_per_eV_per_atom_in_ranges_from_the_fermi_level": {"−1.5 to 0 eV": 1.31, "−0.3 to 0 eV": 0.4, "0 to 0.3 eV": 0.27, "0 to 1.5 eV": 0.28}, "shares_at_the_fermi_level_percent": {"Pd 4d": 39, "Au 5d": 14, "Sc 3d": 8, "the rest": 39}, "states_at_the_fermi_level_per_eV_per_atom_of_its_element": {"Sc 3d": 0.25, "Pd 4d": 0.21, "Au 5d": 0.094}}, "structure": {"cell": {"a": 4.135, "b": 7.678, "c": 12.276}, "sites": [["Sc", "2a", 0, 0, 0], ["Pd", "4h", 0, 0.252, 0.5], ["Pd", "8l", 0, 0.2482, 0.1654], ["Au", "2d", 0.5, 0, 0.5], ["Au", "4i", 0, 0, 0.3332], ["Au", "4j", 0.5, 0, 0.1648]], "relaxed_in": "r²SCAN", "starting_structure": "a calculated one from the Alexandria database"}, "ground_state": {"method": "r²SCAN", "program": "our DFT code", "energy_above_hull_meV_per_atom": 0, "magnetic_order": "none"}, "notes_on_the_results": {"notes": ["Within 1.5 eV of the Fermi level the density of states, per eV and atom and averaged over about 0.1 eV, is highest (2.11) at the lower end of that range. Within 1.5 eV of the Fermi level it is lowest (0.24) at +0.95 eV."]}, "run_times": {"this_property": ["Our DFT code, r²SCAN single point with density of states (12 atoms, 10×10×10 k-mesh, 18×18×18 k-mesh for the density of states): 1.8 min on 16 vCPUs (AMD EPYC)."]}}